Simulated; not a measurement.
{"formula": "AgGa4", "space_group": "Imma", "property": "orbital make-up of the electronic states", "method": {"name": "r²SCAN, with Löwdin's projections of the states", "program": "our DFT code", "known_error": "In our tests on 61 crystals, our DFT code and VASP agreed within 0.05 eV on a centre and 1 point on a share nine times in ten, but another choice of orbitals often changes a share by 10 to 60% of itself, and typically moves a centre by 0.1 eV, or by 0.3 for an early metal's d and 0.7 for a metal's p."}, "notes": ["Our DFT code projects the states on free atoms' orbitals, made orthogonal by Löwdin's method, and our own script averages over energy, so counts and shares are approximate.", "A shell's centre is the mean energy of the middle 80% of its filled states, over all its element's atoms, and its marks are the means around their 10% and 90% points. Its count includes its share of the bonds, so a formally empty shell has one too.", "Energies are from the Fermi level, and states are counted down to −12 eV, or −17 for Ga 4s and Ga 4p. A shell may have gaps between its marks, so its centre is a mean and needn't be a level. Weight in a distant band can pull a mark far out, and the centre too.", "Densities of states are of both spins, and are converged to about 5%, except beside narrow peaks and in dips. Those at the Fermi level are averaged over about 0.1 eV, so beside a steep edge they take in its tail.", "The rest of the states lies in shells that aren't named, such as most elements' outer s, or in no orbital, as between the atoms. Most metals' empty p shells aren't projected on, so their neighbours' counts and shares take in part of that weight."], "structure": {"cell": {"a": 3.168, "b": 5.499, "c": 20.279}, "sites": [["Ag", "4e", 0, 0.25, 0.4014], ["Ga", "4a", 0, 0, 0], ["Ga", "4e", 0, 0.25, 0.6011], ["Ga", "8h", 0, 0.001, 0.1957]], "relaxed_in": "r²SCAN", "starting_structure": "a calculated one from the Alexandria database"}, "values": {"filled_shells": {"Ag 4d": {"electrons_per_atom": 9.7, "centre_eV": -5.49, "lower_mark_eV": -6.5, "upper_mark_eV": -4.1}, "Ga 4s": {"electrons_per_atom": 1.2, "centre_eV": -5.75, "lower_mark_eV": -10.0, "upper_mark_eV": -1.1}, "Ga 4p": {"electrons_per_atom": 2.0, "centre_eV": -4.21, "lower_mark_eV": -9.0, "upper_mark_eV": -0.7}}, "states_at_the_fermi_level_per_eV_per_atom": 0.35, "mean_states_per_eV_per_atom_in_ranges_from_the_fermi_level": {"−1.5 to 0 eV": 0.34, "−0.3 to 0 eV": 0.36, "0 to 0.3 eV": 0.33, "0 to 1.5 eV": 0.33}, "shares_at_the_fermi_level_percent": {"Ga 4p": 60, "Ga 4s": 29, "Ag 4d": 4, "the rest": 6}, "states_at_the_fermi_level_per_eV_per_atom_of_its_element": {"Ag 4d": 0.075, "Ga 4s": 0.13, "Ga 4p": 0.27}}, "ground_state": {"method": "r²SCAN", "program": "our DFT code", "energy_above_hull_meV_per_atom": 98, "magnetic_order": "none"}, "notes_on_the_results": {"notes": ["Within 1.5 eV of the Fermi level the density of states, per eV and atom and averaged over about 0.1 eV, is highest (0.38) at the upper end of that range. Within 1.5 eV of the Fermi level it is lowest (0.29) at −0.60 eV."]}, "run_times": {"this_property": ["Our DFT code, r²SCAN single point with density of states (10 atoms, 11×11×11 k-mesh, 21×21×21 k-mesh for the density of states): 93 s on 16 vCPUs (AMD EPYC)."]}}